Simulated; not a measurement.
{"formula": "Fe4OF7", "space_group": "Cm", "property": "refractive index and optical absorption", "method": {"name": "r²SCAN+U by independent particles, moved to HSE06's gap, without excitons, local fields, phonons or spin–orbit coupling", "program": "dft", "known_error": "We have no test on magnets, and in our tests on 54 other crystals with direct gaps over 1.2 eV, it missed the refractive index measured below the gap by 3% on average."}, "notes": ["In a magnet one shift for all transitions is crude, and those within an ion's own shell, which colour many such crystals, are missing.", "The onsets share the error of HSE06's gap. In our tests on 44 magnetic insulators of 3d metals, HSE06 missed the measured gap, mostly an edge of absorption, by 0.7 eV on average, and was usually too wide.", "Coordinates of k are in the reciprocal axes of the conventional cell.", "The remaining notes are on the crystal's structure and ground state.", "In our tests on five chlorides and bromides, the gap in r²SCAN with a U was up to 1.5 eV too narrow. We have tested no fluoride, whose gap may be several eV too narrow.", "r²SCAN+U can choose the wrong magnetic order, or give one to a crystal that really has none."], "caution": "Some of these results are doubtful; see the notes after them.", "values": {"refractive_index_at_long_wavelengths": 1.69, "electronic_permittivity": 2.86, "refractive_index_at_589_nm": 1.8, "refractive_index_at_589_nm_by_polarisation": {"at 45° from a": 1.65, "along b": 1.84, "at 20° from c": 1.9}, "birefringence_at_long_wavelengths": 0.179, "birefringence_at_589_nm": 0.245, "abbe_number": null, "onset_of_direct_absorption_at_1_per_μm_eV": 2.15, "onset_above_band_gap_eV": 0.41, "onset_of_direct_absorption_at_10_per_μm_eV": 3.29, "direct_absorption_at_589_nm_per_μm": 0, "efficiency_of_an_ideal_solar_cell_0.5_μm_thick_by_direct_absorption_percent": 6.6}, "structure": {"cell": {"a": 9.497, "b": 6.361, "c": 10.515, "beta": 114.6}, "sites": [["Fe", "2a", 0, 0, 0], ["Fe", "2a", 0.2376, 0, 0.5123], ["Fe", "2a", 0.4843, 0, 0.0168], ["Fe", "2a", 0.7475, 0, 0.4999], ["Fe", "4b", 0.1122, 0.2429, 0.7695], ["Fe", "4b", 0.3621, 0.2621, 0.2681], ["O", "2a", 0.0723, 0, 0.8645], ["O", "2a", 0.8169, 0, 0.3616], ["F", "2a", 0.1704, 0, 0.6627], ["F", "2a", 0.3087, 0, 0.3628], ["F", "2a", 0.4109, 0, 0.1703], ["F", "2a", 0.5533, 0, 0.8633], ["F", "2a", 0.6591, 0, 0.6654], ["F", "2a", 0.9252, 0, 0.1574], ["F", "4b", 0.095, 0.2694, 0.4203], ["F", "4b", 0.1333, 0.24, 0.1085], ["F", "4b", 0.3461, 0.2678, 0.9208], ["F", "4b", 0.3805, 0.2655, 0.6093]], "relaxed_in": "r²SCAN+U (U = 2.5 eV on Fe)", "starting_structure": "a calculated one from the Alexandria database"}, "ground_state": {"method": "r²SCAN+U", "program": "dft", "energy_above_hull_meV_per_atom": 32, "magnetic_order": "ferrimagnetic"}, "notes_on_the_results": {"notes": ["Every transition is moved up by 0.60 eV, which makes the least direct gap 2.15 eV, as in HSE06. The band gap in HSE06 is 1.74 eV, and without a phonon or the flip of a spin nothing is absorbed between the two.", "The transition across r²SCAN+U's least direct gap, at the zone-boundary point k = (0.5, 0.5, 0), is forbidden or nearly so: its Kane energy 2|p|²/m is under 0.01 eV. No transition at that point up to 3.0 eV higher has a mean Kane energy of 1 eV.", "Some polarisation reaches 1 per μm at 2.15 eV, but from 2.59 to 3.08 eV none does, and only at 3.31 eV do they all. The first polarisation lies along b and the last at 44° from a, 90° apart. In between, the strongest absorption falls back to 0.00 per μm, at 2.74 eV.", "Up to 9 eV, the mean ε₂, smoothed by 0.1 eV, has 5 peaks, of which the lowest in energy and the most prominent are 1.3 at 3.4 eV, 2.0 at 4.0 eV, 1.0 at 5.1 eV and 1.6 at 6.8 eV.", "The mean index rises by 0.0101 from 656 to 486 nm, for an Abbe number of 79.8, which doesn't count, since the crystal absorbs at or near those wavelengths.", "Sunlight (AM1.5G) offers 21.4 mA/cm² above the band gap of 1.74 eV, of which a film 500 nm thick on a mirror, with no reflection at its front, absorbs 5.1 by direct transitions. With only the radiative loss of a perfect absorber with that gap, a film's efficiency would be 6.6%.", "A weaker band lies below the main absorption, and the onset at 1 per μm may be either's."]}, "run_times": {"this_property": ["HSE06 single point with band energies (24 atoms, 30 k-points, bands at 5 k-points, spin-polarised): 1.9 min on 16 vCPUs (AMD EPYC).", "r²SCAN+U single point with independent-particle optics (24 atoms, 144 k-points, 226 bands, k·p interpolation between the k-points, spin-polarised): 2.1 min on 16 vCPUs (AMD EPYC).", "r²SCAN+U single point with independent-particle optics (24 atoms, 144 k-points, 1 k-point for the optics, 73 empty bands, spin-polarised): 2.7 min on 16 vCPUs (AMD EPYC).", "Together these used 1.8 vCPU-hours."]}}